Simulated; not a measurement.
{"formula": "BaVTeO6", "space_group": "P-31c", "property": "Bader charges", "method": {"name": "r²SCAN, with Bader's analysis of the density", "program": "our DFT code", "known_error": "In our tests on over 100 crystals, our DFT code's and VASP's mean charges of an element differed by 0.01 e in the median, and by about 0.3 e at most, in perchlorates, where our DFT code's match a calculation with all the electrons."}, "notes": ["A Bader charge is not an oxidation state: in a salt it's usually smaller, and in an alloy it also counts how the atoms share the space.", "Our own script averages the atoms' charges, and gives any maximum of the density on a bond between two like atoms of a non-metal or metalloid to those atoms.", "The values leave out spin–orbit coupling.", "The remaining notes are on the crystal's structure and ground state.", "r²SCAN can choose the wrong magnetic order, or give one to a crystal that really has none."], "caution": "The crystal's structure or ground state is in some doubt; see the notes after the results.", "structure": {"cell": {"a": 5.203, "c": 11.444}, "sites": [["Ba", "2b", 0, 0, 0], ["V", "2c", "1/3", "2/3", 0.25], ["Te", "2d", "2/3", "1/3", 0.25], ["O", "12i", -0.0002, 0.3983, 0.654]], "relaxed_in": "r²SCAN", "starting_structure": "a calculated one from the Alexandria database"}, "values": {"mean_charges_e": {"Ba": 1.72, "V": 2.2, "Te": 3.37, "O": -1.22}, "mean_basin_volumes_Å3": {"Ba": 25.7, "V": 6.9, "Te": 8.9, "O": 15.4}}, "ground_state": {"method": "r²SCAN", "program": "our DFT code", "energy_above_hull_meV_per_atom": 55, "magnetic_order": "antiferromagnetic"}, "notes_on_the_results": {"notes": ["The remaining notes are on the crystal's structure and ground state.", "Without a U, the gap in r²SCAN of a compound with moments on an open d shell can be several times too narrow."]}, "run_times": {"this_property": ["Our DFT code, r²SCAN single point with Bader charges (36 atoms, 96 k-points, spin-polarised): 97 s on 16 vCPUs (AMD EPYC)."]}}